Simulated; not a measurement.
{"formula": "TlPbTiBr6", "space_group": "P1", "property": "refractive index and optical absorption", "method": {"name": "r²SCAN+U+rVV10 by independent particles, moved to HSE06's gap, without excitons, local fields, phonons or spin–orbit coupling", "program": "dft", "known_error": "We have no test on magnets, and in our tests on 54 other crystals with direct gaps over 1.2 eV, it missed the refractive index measured below the gap by 3% on average."}, "notes": ["HSE06 can hold up moments and open a false gap in a compound that is really a metal, as many with one d electron or a mixed valence are.", "The onsets share the error of HSE06's gap. In our tests on 44 magnetic insulators of 3d metals, HSE06 missed the measured gap, mostly an edge of absorption, by 0.7 eV on average, and was usually too wide.", "Coordinates of k are in the reciprocal axes of the conventional cell.", "The remaining notes are on the crystal's structure and ground state.", "In our tests on five chlorides and bromides, the gap in r²SCAN with a U was up to 1.5 eV too narrow.", "r²SCAN+U+rVV10 can choose the wrong magnetic order, or give one to a crystal that really has none.", "A U can give moments to a compound with one d electron that really has none, as it does the metal SrVO₃, and VO₂, whose ions really pair.", "With a U, an order of the d orbitals can distort a crystal far more than it really does."], "caution": "The crystal's structure or ground state is in some doubt; see the notes after the results.", "values": {"refractive_index_at_long_wavelengths": 2.17, "electronic_permittivity": 4.69, "refractive_index_at_589_nm": 2.27, "refractive_index_at_589_nm_by_polarisation": {"at 14° from a": 2.19, "at 45° from c": 2.28, "at 20° from b": 2.33}, "birefringence_at_long_wavelengths": 0.114, "birefringence_at_589_nm": 0.144, "abbe_number": null, "onset_of_direct_absorption_at_1_per_μm_eV": 2.6, "onset_above_band_gap_eV": 0.12, "onset_of_direct_absorption_at_10_per_μm_eV": 3.92, "direct_absorption_at_589_nm_per_μm": 0, "efficiency_of_an_ideal_solar_cell_0.5_μm_thick_by_direct_absorption_percent": 5.8}, "structure": {"cell": {"a": 5.995, "b": 7.231, "c": 7.241, "alpha": 61, "beta": 89.59, "gamma": 88.81}, "sites": [["Tl", "1a", 0, 0, 0], ["Pb", "1a", 0.6859, 0.6745, 0.6752], ["Ti", "1a", 0.7715, 0.3397, 0.3338], ["Br", "1a", 0.0271, 0.4476, 0], ["Br", "1a", 0.0266, 0.5556, 0.4428], ["Br", "1a", 0.0311, 0.0019, 0.5556], ["Br", "1a", 0.5388, 0.6779, 0.0876], ["Br", "1a", 0.5457, 0.1001, 0.2467], ["Br", "1a", 0.5475, 0.2576, 0.6739]], "relaxed_in": "r²SCAN+U+rVV10 (U = 1.4 eV on Ti)", "starting_structure": "a calculated one from the Alexandria database"}, "ground_state": {"method": "r²SCAN+U+rVV10", "program": "dft", "energy_above_hull_meV_per_atom": 23, "magnetic_order": "ferromagnetic", "kind_of_order_is_decided_in_this_method": false}, "notes_on_the_results": {"notes": ["Every transition is moved up by 0.83 eV, which makes the least direct gap 2.49 eV, as in HSE06. That is also its band gap, to within 0.02 eV.", "The transition across r²SCAN+U+rVV10's least direct gap, at the zone-boundary point k = (0.5, 0, 0), is forbidden or nearly so: its Kane energy 2|p|²/m is under 0.01 eV. The first transition at that point whose mean Kane energy is 1 eV or more lies 2.33 eV higher.", "The polarisations' onsets lie close together: their spread, from where one reaches 1 per μm to where all do, is 0.08 eV.", "Up to 9 eV, the mean ε₂, smoothed by 0.1 eV, has peaks of 0.22 at 2.7 eV and 8.1 at 6.2 eV.", "The mean index rises by 0.1209 from 656 to 486 nm, for an Abbe number of 10.5, which doesn't count, since the crystal absorbs at or near those wavelengths.", "Sunlight (AM1.5G) offers 6.5 mA/cm² above the band gap of 2.48 eV, of which a film 500 nm thick on a mirror, with no reflection at its front, absorbs 2.9. With only the radiative loss of a perfect absorber with that gap, a film's efficiency would be 5.8%.", "In a magnet one shift for all transitions is crude, and those within an ion's own shell, which colour many such crystals, are missing. Local fields would lower the index and the absorption most for light polarised perpendicular to its layers. In our tests on four layered semiconductors, that index less the one within the layers was 0.2 to 0.6 too high, so a large birefringence may be half the real one, and a small one many times too small or of the wrong sign. If p, d or f levels of Tl and Pb form a band edge, spin–orbit coupling mixes them, which can brighten a weak or forbidden transition, though not one that parity forbids.", "The remaining notes are on the crystal's structure and ground state.", "The crystal's relaxation moved far from the starting structure.", "The crystal's relaxation began in space group P312 with 9 atoms in the primitive cell, and didn't keep that symmetry.", "The magnetic order is undecided, since the lowest states are too close to rank with confidence.", "The gap depends on the order: in r²SCAN+U+rVV10 and on the same k-points, another state, with opposed spins and no net moment, has a gap that is 0.07 eV wider."]}, "run_times": {"this_property": ["HSE06 single point with band energies (9 atoms, 36 k-points, bands at 8 k-points, spin-polarised): 1.8 min on 16 vCPUs (Intel Xeon).", "r²SCAN+U+rVV10 single point with independent-particle optics (9 atoms, 160 k-points, 95 bands, k·p interpolation between the k-points, spin-polarised): 2.3 min on 16 vCPUs (Intel Xeon).", "r²SCAN+U+rVV10 single point with independent-particle optics (9 atoms, 160 k-points, 1 k-point for the optics, 23 empty bands, spin-polarised): 2.9 min on 16 vCPUs (Intel Xeon).", "Together these used 1.9 vCPU-hours."]}}